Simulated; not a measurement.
{"formula": "Ag2MgMnCl6", "space_group": "R3", "property": "effective masses", "method": {"name": "r²SCAN+U without spin–orbit coupling or phonons, as the bare bands' conductivity masses, averaged over each edge's carriers at 300 K", "program": "The DFT code and BoltzTraP2 26.3.1"}, "notes": ["A carrier's mass is the harmonic mean over directions.", "The distance to the next band is the least at one k-point, among the states within 0.1 eV of the edge.", "The masses are averaged over magnetic domains.", "The moments are held in their order, which a real crystal may have lost at 300 K. Another order, even of nearly the same energy, can halve or double a heavy mass.", "These masses can depend strongly on the U, and with the same U two codes differed by a quarter in one of our tests. Real carriers in such a crystal may hop as small polarons, which are left out.", "The remaining notes are on the crystal's structure and ground state.", "In our tests on five chlorides and bromides, the gap in r²SCAN with a U was up to 1.5 eV too narrow.", "r²SCAN+U can choose the wrong magnetic order, or give one to a crystal that really has none."], "caution": "Some of these results are doubtful; see the notes after them.", "structure": {"cell": {"a": 6.648, "c": 17.331}, "sites": [["Ag", "3a", 0, 0, 0], ["Ag", "3a", 0, 0, 0.4983], ["Mg", "3a", 0, 0, 0.7158], ["Mn", "3a", 0, 0, 0.2164], ["Cl", "9b", 0.0479, 0.3369, 0.7943], ["Cl", "9b", 0.0503, 0.7074, 0.2951]], "relaxed_in": "r²SCAN+U (U = 1.7 eV on Mn)", "starting_structure": "a calculated one from the Alexandria database"}, "values": {"electron_mass_mₑ": 0.36, "electron_masses_by_direction_mₑ": {"in the ab plane": 0.35, "along c": 0.39}, "electron_density_of_states_mass_mₑ": 0.35, "effective_density_of_conduction_states_at_300_K_per_cm3": 5.3e+18, "distance_to_the_next_conduction_band_of_its_spin_eV": 0.74, "hole_mass_mₑ": 4.6, "hole_masses_by_direction_mₑ": {"in the ab plane": 3.9, "along c": 7.3}, "hole_density_of_states_mass_mₑ": 6.2, "effective_density_of_valence_states_at_300_K_per_cm3": 3.9e+20, "distance_to_the_next_valence_band_of_its_spin_eV": 0.0}, "ground_state": {"method": "r²SCAN+U", "program": "dft", "energy_above_hull_meV_per_atom": 26, "magnetic_order": "antiferromagnetic"}, "notes_on_the_results": {"notes": ["The magnetic cell is twice as large as the crystal's primitive cell. That folds the bands, so the next band can be the same one, brought from another wavevector."], "on_the_method": {"known_error": "We have no test on magnets or on bands as narrow as its holes', whose masses depend strongly on the functional and the U, and whose real carriers often hop as small polarons."}}, "run_times": {"this_property": ["r²SCAN+U single point with band energies, 6 runs (20 atoms, 108 k-points, spin-polarised): from 97 s (bands at 35 k-points) to 3.4 min (bands at 320 k-points) on 16 vCPUs (Intel Xeon), summing to 15 min.", "BoltzTraP2, band interpolation and Boltzmann transport (20 atoms, 18 bands, 624 irreducible k-points): 32 s on 4 vCPUs (AMD EPYC).", "Together these used 4.1 vCPU-hours."]}}